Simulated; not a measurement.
{"conductor": "CuAl2 (θ phase)", "boundary": "(112)[1-10] symmetric tilt boundary", "disorientation_deg": 59, "guest": "B as an interstitial", "series": ["The resistance that guests add to the (112)[1-10] symmetric tilt boundary of CuAl2 (θ phase)", "The resistance that B adds to conductors' grain boundaries"], "method": "Landauer transmission at zero bias between two semi-infinite perfect crystals, from plane-wave PAW DFT in our DFT code, in r²SCAN, PBEsol and LAK (the meta-GGA of Lebeda, Aschebrock and Kümmel), all on one structure. The junction's potential comes from a slab of 276 atoms, with about 15 Å or more of each crystal, k-points that span 38 Å or more, a Gaussian smearing of 0.1 eV and no search for lower electronic states. Each crystal's potential comes from a bulk run of its own. The plane waves fade out smoothly around 450 eV in r²SCAN, 360 eV in PBEsol and 570 eV in LAK. The conductance per area, G, is averaged over the electrons' energies at 300 K, with the atoms at rest, and is summed over 450 inequivalent k-points in r²SCAN, which the program refined. With G₁ and G₂ the perfect crystals' ballistic conductances, the specific resistance is 1/G − (1/G₁ + 1/G₂)/2, a formula that takes the arriving electrons' directions to be randomised. 1 fΩ m² is 10⁻¹⁵ Ω m². Those sizes and methods are of the cell with 1.21 guests per nm². The clean boundary has the same cutoffs, in its own repeat.", "structure_found_by": "The clean boundary is flat, ordered and at 0 K. 14,672 trials on interatomic potentials, ranked by the learned potential PET-MAD, proposed its forms, at the crystal's own composition. r²SCAN relaxed the best in a periodic bicrystal, whose boundaries are about 12 Å apart, and this is the lowest that ended soundly, or the simplest that ties with it. It was then set between two perfect crystals at r²SCAN's lattice, which were held at the offset of that bicrystal's grains, and r²SCAN relaxed the 18 Å between them again, in a slab with about 7 Å or more of each. At 1.21 guests per nm², a learned potential proposed the guest's sites, r²SCAN relaxed 15 of them, and the lowest sound one was taken. Every cell was relaxed as a bicrystal with guests at one of its two boundaries, whose grains could part and slide, and then between perfect crystals as the clean one was. The guests are an ordered array, and not a random one. The dilute guest had no moment over 0.1 μB, so no cell has spin.", "tests": "On 15 ordered grain boundaries in 11 conductors, 25 Å of each crystal in the slab changed the resistance by at most 0.5%. Relaxing a region about 10 Å thicker around each of those boundaries changed its resistance by at most 2%. As a second code, SIESTA with TBtrans repeated 200 of our smaller ordered boundaries in PBEsol, on the same structures and by the same formula. Of those, 95 had a guest, and 183 were drawn at random. It gave no result on 2 more. Our DFT code's whole resistance differed from SIESTA's by a median 1.3%, and by at most 20%. In seven null tests, in which the guest was the host's own atom in a shaken supercell, the resistance came within 1.5% of the clean boundary's, and our margin for a real change is twice that. Without the refined run, what the guests add in the main method moved by a median 0.2% of the clean boundary's resistance, and by at most 3%, in 51 cells of 19 cases. A null test at copper's coherent twin was then 3.6% off, so without that run the margin is 7% at a boundary that reflects under a tenth.", "lab_check": "We found no usable measurement of what a known amount of an impurity adds to a boundary's resistance. On elemental metals' clean boundaries this method missed its lab check, as in earlier studies, since real polycrystals resisted up to several times as much.", "doubts": ["Some of these results are doubtful; see the notes after them."], "the_dilute_site": {"about": "In r²SCAN, PBEsol and RPBE, on r²SCAN's structures, scaled to each method's lattice, at a fixed length and at 0 K. A negative energy favours the boundary over the guest's lowest such site in the bulk. In 20 tests, twice the area moved such an energy by about 0.04 eV on average (3 to 6% of the mean size), and by 0.2 eV at most. The lab check above isn't of these energies.", "sort": "an added atom", "distance_from_the_boundary's_plane_A": 2.6, "segregation_energy_eV": {"r²SCAN": -0.01, "PBEsol": -0.04, "RPBE": 0.04}}, "by_coverage": [{"guests_per_nm2": 1.21, "guests'_spacing_along_their_rows_and_between_those_A": [9.8, 8.5], "doubts": ["Some of these results are doubtful; see the notes after them."], "results": {"r²SCAN": {"specific_resistance_fOhm_m2": 0.745, "conductance_per_fOhm_m2": 0.5712, "perfect_crystal's_ballistic_conductance_per_fOhm_m2": 0.995, "percent_of_channels_reflected": 42.6, "program's_estimate_of_the_k_sum's_error_in_the_conductance_percent": 0.8}, "PBEsol": {"specific_resistance_fOhm_m2": 0.666, "conductance_per_fOhm_m2": 0.6107, "perfect_crystal's_ballistic_conductance_per_fOhm_m2": 1.03, "percent_of_channels_reflected": 40.6, "program's_estimate_of_the_k_sum's_error_in_the_conductance_percent": 0.8}, "LAK": {"specific_resistance_fOhm_m2": 0.775, "conductance_per_fOhm_m2": 0.5552, "perfect_crystal's_ballistic_conductance_per_fOhm_m2": 0.974, "percent_of_channels_reflected": 43.0, "program's_estimate_of_the_k_sum's_error_in_the_conductance_percent": 0.8}}, "clean_boundary's_specific_resistance_fOhm_m2": {"r²SCAN": 0.588, "PBEsol": 0.516, "LAK": 0.612}, "added_resistance_fOhm_m2": {"r²SCAN": 0.157, "PBEsol": 0.15, "LAK": 0.162}, "added_as_percent_of_the_clean": {"r²SCAN": 27, "PBEsol": 29, "LAK": 27}, "agreement": "All 3 methods with a value have it raise the resistance, by 27% to 29%.", "in_r²SCAN": {"guest's_neighbours_within_1.25_times_its_shortest_bonds_A": {"Al": [2.08, 2.16, 2.17, 2.28, 2.43], "Cu": [2.24, 2.27]}, "widening_over_the_clean_boundary_A": 0.12, "grains'_slide_from_the_start_A": 0.06, "largest_change_in_a_distance_under_3.5_A_from_the_start_A": 0.12, "guest's_Bader_charge_e": "left out, as the program doubted its basins"}, "notes_on_the_results": {"doubts": ["In r²SCAN and PBEsol and LAK this cell or the clean one lacks the second, refined self-consistent run, so their difference is less sure."]}}], "the_boundary": {"about": "In r²SCAN, for the clean boundary in the periodic bicrystal. A bond joins unlike atoms within 3.2 Å. An atom is disturbed if its neighbours lie, as a root mean square, over a tenth of the shortest bond from their places in either grain. So small an energy is sensitive to the k-points. ", "lattice_constants_A": [6.001, 6.001, 4.8], "energy_J_m2": 0.232, "excess_volume_A3_per_A2": 0.06, "repeat's_area_A2": 82.8, "the_boundary's_plane_is": "no mirror or glide plane", "disturbed_atoms_per_nm2": 41.1, "net_bonds_missing_per_nm2": -7.3, "shortest_distances_A": {"bicrystal": {"Al–Al": 2.61, "Al–Cu": 2.39, "Cu–Cu": 2.39}, "bulk": {"Al–Al": 2.7, "Al–Cu": 2.56, "Cu–Cu": 2.4}}}, "structure_at_1.21_guests_per_nm2": {"guest's_place_among_the_atoms_between_counted_from_0": 36, "repeat_in_the_plane_A": [[8.4873, 4.8752, 0.0], [0.0, 9.7504, 0.0]], "lower_crystal": {"fills_the_heights_below_A": 3.46, "vectors_A": [[0.0, 4.8752, 0.0], [-8.4873, 0.0, 0.0], [4.2436, -1.1814, 2.089]], "atoms_A": [["Cu", 3.231, 4.846, 5.882], ["Cu", 3.231, 3.664, 7.971], ["Al", 1.109, 8.46, 6.547], ["Al", 5.353, 4.926, 7.305], ["Al", 4.002, 7.283, 5.882], ["Al", 2.461, 6.102, 7.971]]}, "atoms_between_A": [["Cu", 3.229, 10.908, 3.793], ["Al", 2.472, 3.595, 3.794], ["Cu", 3.231, 6.033, 3.788], ["Al", 2.464, 8.469, 3.791], ["Cu", 7.477, 10.914, 3.774], ["Al", 8.252, 13.35, 3.769], ["Cu", 7.484, 6.039, 3.779], ["Al", 8.242, 8.474, 3.776], ["Al", 5.355, 4.778, 4.436], ["Al", 5.348, 9.651, 4.444], ["Al", 1.113, 6.125, 5.205], ["Al", 1.119, 1.266, 5.215], ["Cu", 7.463, 9.746, 5.845], ["Al", 6.711, 12.176, 5.856], ["Cu", 7.481, 4.856, 5.846], ["Al", 6.679, 7.317, 5.835], ["Cu", 3.239, 4.86, 5.885], ["Al", 3.984, 7.287, 5.897], ["Cu", 3.237, 9.72, 5.885], ["Al", 4.02, 2.437, 5.873], ["Al", 1.114, 3.645, 6.516], ["Al", 1.118, 8.455, 6.548], ["Al", 5.349, 4.945, 7.266], ["Al", 5.353, 9.817, 7.311], ["Al", 8.225, 6.15, 7.819], ["Al", 2.55, 10.998, 7.891], ["Al", 8.281, 11.02, 7.913], ["Cu", 7.49, 13.416, 7.928], ["Cu", 7.473, 8.563, 7.927], ["Al", 2.453, 6.111, 7.989], ["Cu", 3.215, 8.522, 7.999], ["Cu", 3.243, 3.687, 8.005], ["Al", 5.372, 7.287, 8.586], ["Al", 5.328, 12.16, 8.609], ["Al", 1.084, 3.808, 9.361], ["Al", 1.089, 8.846, 9.464], ["B", 1.099, 1.379, 9.497], ["Al", 6.548, 4.926, 9.826], ["Al", 6.825, 9.847, 9.919], ["Al", 4.063, 9.734, 10.027], ["Cu", 7.639, 7.201, 10.054], ["Cu", 7.48, 12.285, 10.086], ["Cu", 3.059, 2.327, 10.139], ["Cu", 3.144, 7.335, 10.145], ["Al", 3.769, 4.852, 10.163], ["Al", 1.0, 6.189, 11.004], ["Al", 5.41, 7.021, 11.289], ["Al", 5.31, 11.837, 11.356], ["Al", 1.207, 1.238, 11.575], ["Al", 8.224, 8.715, 11.973], ["Al", 8.147, 13.58, 12.057], ["Cu", 5.6, 4.576, 12.095], ["Cu", 5.737, 9.418, 12.102], ["Al", 3.039, 8.541, 12.305], ["Cu", 3.159, 6.066, 12.377], ["Al", 3.076, 3.35, 12.428], ["Al", 7.299, 11.073, 13.299], ["Al", 7.279, 6.182, 13.295], ["Cu", 0.966, 7.419, 13.704], ["Cu", 0.942, 2.552, 13.706], ["Cu", 5.107, 7.467, 13.708], ["Cu", 5.15, 12.397, 13.775], ["Al", 1.466, 5.011, 13.88], ["Al", 1.611, 9.9, 14.025], ["Al", 4.352, 10.03, 14.086], ["Al", 4.34, 5.059, 14.235], ["Al", 7.237, 8.658, 14.614], ["Al", 7.273, 13.557, 14.678], ["Al", 3.039, 7.364, 15.217], ["Al", 3.044, 2.517, 15.248], ["Cu", 0.921, 3.722, 15.95], ["Al", 0.163, 6.193, 15.957], ["Cu", 0.932, 8.578, 15.977], ["Al", 0.141, 1.327, 15.992], ["Cu", 5.14, 8.613, 15.972], ["Al", 5.972, 11.092, 16.014], ["Al", 5.967, 6.238, 16.039], ["Cu", 5.179, 3.724, 16.05], ["Al", 3.044, 9.91, 16.662], ["Al", 3.031, 5.054, 16.685], ["Al", 7.281, 8.535, 17.425], ["Al", 7.301, 13.408, 17.478], ["Cu", 0.914, 4.921, 18.057], ["Cu", 0.929, 9.801, 18.067], ["Al", 1.686, 2.491, 18.065], ["Al", 1.687, 7.357, 18.08], ["Al", 4.389, 7.373, 18.084], ["Cu", 5.167, 9.801, 18.081], ["Al", 4.385, 12.238, 18.094], ["Cu", 5.163, 4.937, 18.107], ["Al", 7.285, 11.051, 18.75], ["Al", 7.289, 6.196, 18.755], ["Al", 3.037, 4.845, 19.511], ["Al", 3.044, 9.721, 19.506], ["Cu", 5.16, 6.11, 20.177], ["Al", 5.935, 3.667, 20.186], ["Cu", 5.162, 10.98, 20.169], ["Al", 5.938, 8.542, 20.178], ["Cu", 0.919, 6.098, 20.162], ["Al", 0.149, 3.662, 20.172], ["Cu", 0.921, 1.227, 20.165], ["Al", 0.15, 8.54, 20.175], ["Al", 3.04, 2.476, 20.856], ["Al", 3.037, 7.353, 20.856]], "upper_crystal": {"fills_the_heights_above_A": 21.213, "vectors_A": [[0.0, -4.8752, 0.0], [8.4873, 0.0, 0.0], [-4.2436, 1.1814, 2.089]], "atoms_A": [["Cu", 5.163, 4.918, 18.08], ["Cu", 5.163, 6.099, 20.169], ["Al", 7.285, 1.304, 18.745], ["Al", 3.041, 4.838, 19.503], ["Al", 4.393, 2.48, 18.08], ["Al", 5.933, 3.662, 20.169]]}}, "notes_on_the_results": {"doubts": ["Its disturbed atoms lie in separate layers, or spread over more than 9 Å, so it may include a fault beside the named boundary, and its values are those of the whole.", "Few or none of the search's random starts led straight to this form, so a lower one may well exist.", "In r²SCAN the guest hardly binds to this boundary, if at all, so it wouldn't gather there. Its site lies 2.6 Å from the plane, inside a grain.", "The methods disagree on whether this site attracts the guest. It was chosen in r²SCAN, and the other methods may bind the guest at another site."]}, "run_times": ["r²SCAN relaxation between two leads, in our DFT code (179 atoms): 13 s on one H200.", "r²SCAN relaxation of a bicrystal and its third vector, in our DFT code, 2 runs (138 to 139 atoms): 86 to 215 s each on 32 vCPUs (Intel Xeon).", "r²SCAN relaxation between two leads, in our DFT code (180 atoms): 101 s on 32 vCPUs (AMD EPYC).", "r²SCAN transmission in our DFT code (276 atoms): 300 s on one H100.", "PBEsol transmission in our DFT code, 2 runs (275 to 276 atoms): 222 to 301 s each on one H100.", "LAK transmission in our DFT code, 2 runs (275 to 276 atoms): 360 to 427 s each on one H100.", "r²SCAN transmission in our DFT code (275 atoms): 11,443 s on 32 vCPUs (Intel Xeon)."]}